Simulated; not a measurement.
{"film": "TiN", "face": "TiN(100)", "precursor": "TiBr4", "co_reactants": ["(CH3)3CNH2"], "about": "A calculated cycle of thermal atomic layer deposition (ALD), in growth on one face of the film itself, so it says nothing of nucleation on another material. Its values are calculated, and use a measurement only where they say so. The precursor and the process may never have been tried, and volatility wasn't calculated. * marks an adsorbed species, (g) a gas and (s) a solid. Formulas show which atoms are joined, and no multiple bonds.", "caveat": "In rev-vdW-DF2's tests of this slab with Cl, CO and an adatom, a finer k-mesh than the energies' moved an energy of adsorption by up to 0.03 eV (1.4%), a wider cell (where the site was the same) by 0.010 eV (0.5%), and more held layers by 0.12 eV (6.2%), where the percentages are of those energies' mean size. Its low work function can bring the program's warning of density in the vacuum, but 7.5 Å more vacuum moved the energies of NH₃, NH₂ and Br by under 0.001 eV (0.1% of their binding). Vibrations are taken on a rigid slab, so by the reduced mass the stretch of a bond to one of its N, other than H's, can be a quarter or more too low.", "series": ["Thermal ALD on TiN(100) with (CH3)3CNH2, in which the metal's precursor changes", "Thermal ALD on TiN(100) from TiBr4, in which the co-reactant changes", "Thermal ALD from TiBr4 and (CH3)3CNH2, in which the film or its face changes"], "conditions": "TiBr4 at 10 Pa for 2 s, then (CH3)3CNH2 at 100 Pa for 10 s, each followed by 5 s in vacuum.", "method": {"slab": "The slab was cut from the crystal at rev-vdW-DF2's lattice (a = 4.230 Å), and is 6.4 Å thick, with its lowest 50% of atoms held and N and Ti outermost. In rev-vdW-DF2 it had the lowest surface energy of 6 endings with the film's own formula, of 6 low-index faces that aren't polar, each in its smallest cell.", "dft": "Plane-wave PAW DFT in our DFT code. Each adsorbed fragment and each step was calculated alone on a slab about 11 to 14 Å wide. Learned potentials proposed poses and paths, and rev-vdW-DF2 gave the structures and the adsorbates' harmonic vibrations. r²SCAN+rVV10, optB88-vdW and RPBE are single points on those. optB88-vdW is close kin to rev-vdW-DF2, so their agreement shows little. RPBE has no dispersion, and can leave a molecule unbound on those structures, which acts as a false barrier to its landing, so its kinetics means little for bulky precursors.", "network": "The steps were listed by rule: the loss of each ligand, the scissions of small fragments, chosen transfers of H and of ligands, and the ways to volatile products. A step outside that list may be faster. A metal complex or silane that any of our cycles doses is taken only in the pose in which it lands, even where a step makes it on the face. Some have a form that is lower by 0.2 to about 2 eV, so such a step can be far too slow. A larger ligand breaks down only by the one or two routes that a rough search with the learned potential PET-MAD found easiest, and takes H in one order. That choice matters: for one Ru precursor, adding other cycles' carbon fragments cut the growth 7 to 600 times, and the precursor's own deposition thousands of times. On a nitride the metal can also take one NH3, or a fragment of it, which may have fewer H as ligands leave. It keeps that while its other ligands leave in one assumed order. The metal and its N then join a nitride as at a kink, bare or with one adsorbed O, or in the further run with one halogen, and nitrides can grow in every run. No N bridges two adsorbed metal atoms, and the slab's own N can be bonded to, but leaves only by way of the solid. An amine or a hydrazine gives the metal N only by breaking on the face. For crowding, species with only N, H and the metal count as a co-reactant's, whichever reactant brought their N.", "rates": "Harmonic transition-state theory, on the adsorbates' own modes less a saddle's lowest, with those under 50 cm⁻¹ raised to that, and ideal gases with their full entropy. There's no tunnelling, and equivalent paths count once. Diffusion and a molecule's landing in its adsorbed state are assumed to have no barrier. An atom joins or leaves a solid, with no barrier, as a bare adatom. On a flat face a lone one usually lies well above the solid, so the last ligand may leave more easily at a real step or island. A metal atom can also do so with one of the face's O, as at a kink, and in a further run with one halogen. Either can give etching, which may or may not be real. Where DFT's layers of a compound film's own elements, or of Al or Zn, gather into islands, atoms also pass straight between those and the solids, which can speed etching as well as growth, though a step's values are a lone adatom's. Other atoms first have to leave theirs.", "simulation": "Our own mean-field rate equations, with 15 sites a nm² and nothing fitted to measurements, ran from the clean face for up to 100 cycles. Residues can go on building up for thousands, so even a growth that isn't marked as still changing may later fall, or stop. By-products never return, one with a metal, Si or B but no C or H leaves no faster than its vapour pressure in that functional allows (where it isn't also a reactant, and the calculated solids and 100 Pa of O2 can make it up; RPBE's is often many powers of ten above the others', and can give false etching), and the face keeps its structure. In a cycle, residues stay on top and block the face, and a solid that their chemical potentials favour is only noted. The precursor was also run by itself, on the steps that all its cycles on this face share, and once more with its metal's carbides, nitrides, oxides and phosphides free to grow and one atomic layer of the film within reach. Any carbon of its own can also become graphite, with no barrier, in a third such run, and in no other. In those three its own O, and its N except on a nitride, are crowded as its other fragments are. No other solid has a surface of its own, so the model can miss the growth of an oxide that ends a real window. The cycles ended sooner only where they repeated exactly, or were very slow to integrate. Any others are marked as still changing if their deposit varied by over 5% plus 0.005 atoms a nm² in the last 30, unless they swing. A swing's mean can depend on the time steps. The metal and each calculated compound of the film's two elements can grow, with no barrier to nucleation or to mixing, though a bare metal atom reaches a compound only through its pure solid, and one atomic layer of the earlier film can react in each cycle, or in the whole of a reactant's run by itself. Many windows rest on that depth. Bare foreign adatoms that are under 1e-20 a site name no solid, unless the face also holds islands of them, or bare carbon chains.", "crowding": "A fragment's binding weakens as in DFT's layers of it, or of one with the same two or more atoms other than H, and steeply beyond the densest, which a small cell can make too sharp for a large ligand. Any other, and NH3, is raised by the layer's spreading pressure times its van der Waals footprint, and if it's volatile by at most its binding. Any attraction in DFT's layers is left out, unless single atoms gather into islands. A gas with a calculated vapour pressure counts as volatile above 1e-4 Pa, a sharp switch that can itself start or stop the growth. Only this cycle's own layers lend their curves, so another cycle on this face may crowd the same fragment differently. A molecule that may lie on top of the layer takes almost no room, so one that evaporates slowly can pile up past a layer. A metal complex's saddle is raised as its reactants are, and any other by the mean of its two sides. There are no hydrogen bonds between unlike species, so NH3 and H2O are hindered too much. In 5678 of our rev-vdW-DF2 calculations of a fragment or a saddle in a layer of another, made after this rule was chosen, the mean rise was 0.52 eV, and 0.80 eV by this rule, whose mean error was 0.50 eV (77% of the rises' mean size). 40% of those layers were of O, CO, Cl or F, and 75% on pure metals. A full layer can jam, since a step's products need their whole size in it, which can give a false lack of growth. Growth can be very sensitive to those sizes: making one residue 7% smaller cut one cycle's a hundredfold, and giving fragments that differ only in H their own sizes, in place of one, moved some onsets by over 200 K, in several functionals alike. The model also assumes that H crowds only H, that bare metal atoms crowd only each other, that a co-reactant's own O, N, halogen, Si, B, Al or Zn species crowd only each other (but for O beside a halide or oxide precursor), and that all the rest crowd each other. In DFT's layers those groups do crowd each other. The assumption stands in for a real layer's defects and for reactions on top of it, so the groups' amounts can add up to more than a real face holds. One further run has a single group. Where a layer was calculated in two cells, and its lone fragment binds more strongly in the wider one than in the narrower, that gain is left out, as is any smaller repulsion."}, "checks_against_measurements": ["This model missed our pass mark against published processes (70% of each outcome right, and temperatures within 50 K, better than guessing their median and 75% in order). So did an earlier version, whose cases guided its changes. It ran at its own doses, on flat faces, and is fitted to no case, but wasn't built blind to any. Growth counted, self-limited or not, at any temperature that the paper tried, unless one foreign solid stayed favoured. The figures are rev-vdW-DF2's. Its new cases are too few for a pass. Of 6 processes that grew the metal, it grew it in 3, but all of those are just old cases with one more dose. In 6 that grew an oxide or a nitride, it grew no metal, but nothing else either. For 7 precursors, its temperatures of decomposition were a mean 219 K from the published ones (42% of the absolute temperature; +162 K with its sign), or 120 K (23%; +40 K) if their carbon can become graphite, against 85 K for guessing their median. Many of the published ones are only upper bounds, and one is disputed. On the old cases, which are no test of the changes, it grew the metal in 19 of the 24 that did (RPBE in 4, and rev-vdW-DF2 in 2 if every adsorbate crowds every other), and wrongly in 3 of the 11 that didn't. It was off by 78 K (16%; +58 K) in 18 lowest reported temperatures of growth, against 47 K for guessing, and by 267 K (50%; +255 K) in 8 of decomposition, or 126 K (24%; +37 K) with graphite, against 86 K. Temperatures outside 50 to 650 °C count as those ends, and without graphite 9 of the 15 precursors didn't decompose below 650 °C. Most of the processes that grew the metal burn the ligands of Ru, Rh or Ir, and none confirms the model's growth from a chloride, or of a silicide or an aluminide.", "The model also missed our pass mark on published processes for Co, Cu, Ni, Pt, W and four nitrides, with no silicide or aluminide among them. They were listed beforehand, but the model was then changed after runs on closely related cycles, and a few weren't calculated. In rev-vdW-DF2 it grew the metal in 13 of 15 that did (7 if every adsorbate crowds every other, and 4 in RPBE), though two of those were only a Cu precursor's own decomposition. The count stayed at 13 until more of nitrogen's steps were added, which made it 14, but that came after these results had been seen, so the gain is no test. It grew the metal in just 2 of 12 more that had been set aside as poorer tests. It grew a conducting nitride in 2 of 10 that did, and only from 450 °C. Of 28 that gave an oxide, another nitride or nothing, it wrongly grew the conductor in 11 (4 with that crowding), and nothing in 14. With O₂ or O₃ as the only co-reactant, all 12 processes of Co, Cu, Ni and W really gave oxides, but it gave the metal in 7. It was off by a mean 122 K (23% of the absolute temperature; +89 K with its sign) in 11 lowest reported temperatures of growth, most of all on the nitrides, against 79 K for guessing their median. In 11 temperatures of decomposition, many only bounds and none on Cu or Ni, it was off by 264 K (51%; +264 K), or 135 K (26%; +84 K) with graphite, against 66 K. Those figures count as 650 °C the 2 that didn't grow below that, and the 7 that didn't decompose (1 with graphite).", "Against the tabulated enthalpies of 26 whole reactions of 12 precursors (halides, carbonyls and RuO₄), for each molecule of precursor, the mean absolute error was 1.57 eV (47% of the mean size) in rev-vdW-DF2, 1.59 (47%) in r²SCAN+rVV10, 1.94 (57%) in optB88-vdW and 1.76 (52%) in RPBE. Every one was too far uphill in every method, so the methods' spread doesn't show this error. VASP repeated three of them in all but RPBE, and was a further 0.05 to 0.36 eV uphill (2% to 13% of the error). In rev-vdW-DF2, 93 differences between them of over 0.3 eV (5.1 on average) were 15% off, and 95% had the right sign. So rev-vdW-DF2 missed our pass mark (0.5 eV and 15%). For 3 that burn two precursors' ligands, the mean absolute error was 5.53 eV (8.9% of the mean size) in rev-vdW-DF2, 4.46 (7.1%) in r²SCAN+rVV10, 5.67 (9.1%) in optB88-vdW and 4.88 (7.8%) in RPBE. So rev-vdW-DF2 missed our pass mark (the same).", "Against 15 barriers of small molecules on Ru, Rh, Ir and NiAl, derived from measurements (three are those of functionals that match molecular beams, one of them RPBE), the mean absolute error was 0.41 eV (46% of the mean size) in rev-vdW-DF2, 0.50 (55%) in r²SCAN+rVV10, 0.35 (39%) in optB88-vdW and 0.16 (18%) in RPBE. On average rev-vdW-DF2 put the 7 from the gas 0.56 eV (77%) too low, the 5 splittings on the surface 0.29 eV (31%) too low and the 3 recombinations 0.28 eV (22%) too high. In rev-vdW-DF2, 29 differences between them of over 0.2 eV (0.87 on average) were 58% off, and 86% had the right sign. So rev-vdW-DF2 missed our pass mark (0.2 eV and 25%, with differences under 50% off and 85% right in sign). RPBE met it. Trends between faces are barely tested. No measured case had a halogen, a precursor or a large ligand, or was on Mo or a silicide.", "Against 9 binding energies of H, O and small molecules on Ru, Rh and Ir, derived from measurements, the mean absolute error was 0.33 eV (29% of the mean size) in rev-vdW-DF2, 0.49 (43%) in r²SCAN+rVV10, 0.33 (29%) in optB88-vdW and 0.29 (25%) in RPBE. In rev-vdW-DF2, all of them were too strong. RPBE's error is mostly that of NH₃ and two alkanes, which it binds too weakly or not at all. In rev-vdW-DF2, 7 differences between them of over 0.2 eV (0.61 on average) were 25% off, and 100% had the right sign. So rev-vdW-DF2 missed our pass mark (0.2 eV and 25%, with differences under 50% off and 85% right in sign). Trends between faces are barely tested. No measured case had a halogen, a precursor or a large ligand, or was on Mo or a compound."], "this_network": {"fragments": 98, "steps": {"with a saddle": 169, "with no saddle on their lowest proposed path": 3, "with an estimated top": 15, "dropped, since a fragment of theirs falls apart by itself": 2, "left out for want of a value": 2}, "layers": 13, "left_out": ["Ti(NH2)Br4* + H* → Ti(NH2)Br3* + HBr*", "Ti(NH)Br4* + H* → Ti(NH)Br3* + HBr*"]}, "how_steps_are_given": "Each functional's list is the reaction energy and the barrier (electronic, in eV), and log10 of the rate constant per second at 200, 300 and 400 °C. All are for the bare face, and count from reactants that lie apart, so crowding changes them. A rate is the constant times each reactant's coverage, and a landing's is for one site at its dose's pressure. The bonds and the prefactor are rev-vdW-DF2's, and the prefactor goes with the electronic barrier at 300 °C. The lists of fastest steps rank only scissions, chosen transfers and desorption, and not additions or most other reverse steps, which may be faster.", "cycle": {"simulation": "rev-vdW-DF2's at 500 °C", "outcome": "self-limited growth", "its last cycle's balance for each Ti atom, to two figures, without traces but with side reactions, which an endless supply of gas can make huge": "4.5 TiBr4(g) + 62 (CH3)3CNH2(g) → TiN(s) + 3.5 TiBr3(g) + CH3C(CH2)CH3(g) + 62 CH3C(CH3)NH(g) + 27 H2(g) + 7.5 HBr(g) + 59 CH3(g) + 2.1 CH4(g)", "route": "One closed route along that cycle's net flows, for one unit of TiN. Others run beside it, so its net reaction needn't be the balance.", "net": {"reaction": "TiBr4(g) + 2 (CH3)3CNH2(g) → TiN(s) + CH3C(CH2)CH3(g) + CH3C(CH3)NH(g) + 4 HBr(g) + CH3(g)", "electronic energy, and free energy at 200, 300 and 400 °C with each gas at 1 bar, in eV": {"rev-vdW-DF2": [5.59, 2.06, 1.48, 0.9], "r²SCAN+rVV10": [5.8, 2.27, 1.69, 1.11], "optB88-vdW": [5.63, 2.1, 1.52, 0.94], "RPBE": [5.4, 1.87, 1.29, 0.71]}, "agreement": "The functionals agree on the sign at 300 °C, where they differ by up to 0.40 eV, or 27% of its mean size."}, "doses": [{"dose": "TiBr4", "sum": "TiBr4(g) → TiBr4*", "steps": [{"step": "TiBr4(g) → TiBr4*", "rev-vdW-DF2": [-3.78, 0.0, 3.6, 3.6, 3.5], "r²SCAN+rVV10": [-4.34, 0.0, 3.6, 3.6, 3.5], "optB88-vdW": [-3.94, 0.0, 3.6, 3.6, 3.5], "RPBE": [-1.94, 0.0, 3.6, 3.6, 3.5]}]}, {"dose": "(CH3)3CNH2", "sum": "TiBr4* + 2 (CH3)3CNH2(g) → TiN(s) + CH3C(CH2)CH3(g) + CH3C(CH3)NH(g) + 4 HBr(g) + CH3(g)", "steps": [{"step": "(CH3)3CNH2(g) → (CH3)3CNH2*", "times": "2", "rev-vdW-DF2": [-1.07, 0.0, 5.0, 4.9, 4.9], "r²SCAN+rVV10": [-1.21, 0.0, 5.0, 4.9, 4.9], "optB88-vdW": [-1.19, 0.0, 5.0, 4.9, 4.9], "RPBE": [-0.1, 0.0, 1.0, 1.1, 1.2]}, {"step": "(CH3)3CNH2* → CH3C(CH2)(CH3)NH2* + H*", "rev-vdW-DF2": [0.9, 1.36, -1.2, 1.1, 2.7], "r²SCAN+rVV10": [0.66, 1.35, -1.1, 1.2, 2.8], "optB88-vdW": [0.79, 1.42, -1.9, 0.5, 2.2], "RPBE": [1.0, 1.6, -3.7, -1.0, 0.9], "bonds_at_the_saddle": "C–H 1.58 Å", "log10_prefactor": 13.0}, {"step": "CH3C(CH2)(CH3)NH2* → CH3C(CH2)CH3* + NH2*", "rev-vdW-DF2": [0.14, 0.86, 5.6, 7.1, 8.2], "r²SCAN+rVV10": [0.15, 0.94, 4.8, 6.5, 7.7], "optB88-vdW": [0.06, 0.81, 6.1, 7.6, 8.6], "RPBE": [0.04, 0.77, 6.6, 8.0, 8.9], "bonds_at_the_saddle": "C–N 2.24 Å", "log10_prefactor": 14.7}, {"step": "(CH3)3CNH2* → (CH3)3CNH* + H*", "rev-vdW-DF2": [0.73, 1.05, 2.9, 4.6, 5.8], "r²SCAN+rVV10": [0.51, 1.03, 3.1, 4.8, 5.9], "optB88-vdW": [0.6, 1.09, 2.6, 4.3, 5.5], "RPBE": [0.65, 1.14, 2.0, 3.8, 5.1], "bonds_at_the_saddle": "N–H 1.52 Å", "log10_prefactor": 13.9}, {"step": "(CH3)3CNH* → CH3C(CH3)NH* + CH3*", "rev-vdW-DF2": [0.7, 1.54, -2.8, 0.0, 2.0], "r²SCAN+rVV10": [0.71, 1.6, -3.5, -0.5, 1.5], "optB88-vdW": [0.67, 1.53, -2.7, 0.1, 2.0], "RPBE": [0.56, 1.64, -3.9, -0.9, 1.2], "bonds_at_the_saddle": "C–C 2.29 Å", "log10_prefactor": 13.5}, {"step": "TiBr4* → TiBr3* + Br*", "rev-vdW-DF2": [0.78, 0.98, 2.6, 4.5, 5.7], "r²SCAN+rVV10": [0.65, 1.04, 2.0, 3.9, 5.3], "optB88-vdW": [0.74, 0.96, 2.9, 4.7, 5.9], "RPBE": [0.48, 0.89, 3.6, 5.3, 6.4], "bonds_at_the_saddle": "Ti–Br 4.06 Å", "log10_prefactor": 13.1}, {"step": "CH3C(CH2)CH3* → CH3C(CH2)CH3(g)", "rev-vdW-DF2": [0.64, 0.64, 10.1, 11.1, 11.8], "r²SCAN+rVV10": [0.79, 0.79, 8.6, 9.9, 10.7], "optB88-vdW": [0.76, 0.76, 8.9, 10.1, 11.0], "RPBE": [-0.29, 0.0, 13.0, 13.1, 13.1], "log10_prefactor": 16.8}, {"step": "CH3C(CH3)NH* → CH3C(CH3)NH(g)", "rev-vdW-DF2": [1.04, 1.04, 6.6, 8.3, 9.5], "r²SCAN+rVV10": [1.15, 1.15, 5.4, 7.3, 8.7], "optB88-vdW": [1.13, 1.13, 5.6, 7.5, 8.8], "RPBE": [0.27, 0.27, 13.0, 13.1, 13.1], "log10_prefactor": 17.5}, {"step": "TiBr3* + NH2* → Ti(NH2)Br3*", "rev-vdW-DF2": [-1.62, 0.11, 10.8, 11.0, 11.1], "r²SCAN+rVV10": [-1.57, 0.16, 10.2, 10.5, 10.8], "optB88-vdW": [-1.58, 0.12, 10.7, 10.9, 11.1], "RPBE": [-1.33, 0.26, 9.2, 9.7, 10.0], "bonds_at_the_saddle": "Ti–N 4.18 Å", "log10_prefactor": 12.0}, {"step": "Ti(NH2)Br3* → Ti(NH)Br3* + H*", "rev-vdW-DF2": [0.82, 1.33, 0.2, 2.4, 4.0], "r²SCAN+rVV10": [0.67, 1.38, -0.3, 2.0, 3.7], "optB88-vdW": [0.71, 1.4, -0.5, 1.9, 3.5], "RPBE": [0.76, 1.42, -0.7, 1.7, 3.4], "bonds_at_the_saddle": "N–H 1.40 Å", "log10_prefactor": 14.1}, {"step": "Ti(NH)Br3* → Ti(NH)Br2* + Br*", "rev-vdW-DF2": [0.48, 0.65, 6.0, 7.2, 8.0], "r²SCAN+rVV10": [0.49, 0.7, 5.4, 6.7, 7.6], "optB88-vdW": [0.46, 0.63, 6.1, 7.3, 8.1], "RPBE": [0.19, 0.57, 6.8, 7.9, 8.6], "bonds_at_the_saddle": "Ti–Br 3.96 Å", "log10_prefactor": 12.9}, {"step": "Ti(NH)Br2* → TiNBr2* + H*", "rev-vdW-DF2": [0.74, 1.22, 0.4, 2.5, 4.0], "r²SCAN+rVV10": [0.57, 1.24, 0.2, 2.3, 3.8], "optB88-vdW": [0.64, 1.29, -0.3, 1.9, 3.5], "RPBE": [0.69, 1.31, -0.6, 1.7, 3.3], "bonds_at_the_saddle": "N–H 1.36 Å", "log10_prefactor": 13.2}, {"step": "TiNBr2* → TiNBr* + Br*", "rev-vdW-DF2": [1.13, 1.33, -1.4, 1.1, 2.8], "r²SCAN+rVV10": [0.99, 1.33, -1.4, 1.1, 2.8], "optB88-vdW": [1.08, 1.31, -1.2, 1.3, 3.0], "RPBE": [0.94, 1.29, -1.0, 1.4, 3.1], "bonds_at_the_saddle": "Ti–Br 4.27 Å", "log10_prefactor": 12.8}, {"step": "TiNBr* → TiN* + Br*", "rev-vdW-DF2": [1.02, 1.04, 1.2, 3.2, 4.5], "r²SCAN+rVV10": [1.19, 1.23, -0.8, 1.5, 3.1], "optB88-vdW": [1.01, 1.03, 1.3, 3.2, 4.6], "RPBE": [1.04, 1.11, 0.5, 2.5, 4.0], "bonds_at_the_saddle": "Ti–Br 4.10 Å", "log10_prefactor": 12.3}, {"step": "TiN* → TiN(s), as at a kink, with no saddle by assumption", "reaction_energy_eV": {"rev-vdW-DF2": -4.02, "r²SCAN+rVV10": -4.18, "optB88-vdW": -3.94, "RPBE": -3.71}}, {"step": "CH3* → CH3(g)", "rev-vdW-DF2": [1.82, 1.82, -2.9, 0.2, 2.4], "r²SCAN+rVV10": [1.85, 1.85, -3.3, -0.1, 2.2], "optB88-vdW": [1.88, 1.88, -3.5, -0.2, 2.0], "RPBE": [1.46, 1.46, 0.9, 3.4, 5.2], "log10_prefactor": 16.3}, {"step": "Br* + H* → HBr(g)", "times": "4", "note": "No minimum was found for HBr*, whose pieces stand for it.", "rev-vdW-DF2": [1.55, 1.55, -1.3, 1.5, 3.5], "r²SCAN+rVV10": [1.98, 1.98, -5.8, -2.2, 0.3], "optB88-vdW": [1.74, 1.74, -3.3, -0.1, 2.1], "RPBE": [1.2, 1.2, 2.5, 4.6, 6.1], "log10_prefactor": 15.2}]}]}, "competing_reactions": {"fastest_steps_of_each_reactant_and_ligand": {"TiBr4*": [{"step": "TiBr4* → TiBr3* + Br*", "values": "as above"}, {"step": "TiBr4* + H* → TiBr3* + Br* + H*", "note": "Its top isn't a converged saddle, but is held where a learned potential's was. No minimum was found for HBr*, whose pieces stand for it.", "rev-vdW-DF2": [0.78, 1.9, -6.4, -2.9, -0.4], "r²SCAN+rVV10": [0.65, 2.09, -8.5, -4.6, -1.8], "optB88-vdW": [0.74, 2.0, -7.5, -3.7, -1.1], "RPBE": [0.48, 1.84, -5.8, -2.4, 0.1], "log10_prefactor": 13.8}, {"step": "TiBr4* → TiBr4(g)", "rev-vdW-DF2": [3.78, 3.78, -21.5, -14.6, -9.8], "r²SCAN+rVV10": [4.34, 4.34, -27.4, -19.5, -14.0], "optB88-vdW": [3.94, 3.94, -23.1, -16.0, -11.0], "RPBE": [1.94, 1.94, -1.8, 1.6, 4.0], "log10_prefactor": 18.7}], "(CH3)3CNH2*": [{"step": "(CH3)3CNH2* → (CH3)3CNH2(g)", "rev-vdW-DF2": [1.07, 1.07, 6.6, 8.4, 9.6], "r²SCAN+rVV10": [1.21, 1.21, 5.1, 7.2, 8.6], "optB88-vdW": [1.19, 1.19, 5.3, 7.3, 8.7], "RPBE": [0.1, 0.1, 13.0, 13.1, 13.1], "log10_prefactor": 17.8}, {"step": "(CH3)3CNH2* → (CH3)3CNH* + H*", "values": "as above"}, {"step": "(CH3)3CNH2* → CH3C(CH2)(CH3)NH2* + H*", "values": "as above"}]}, "the_precursor_alone": {"about": "One dose and purge of the precursor on the clean face at 400 °C, in rev-vdW-DF2's simulation.", "gases_given_off_less_taken_up_per_nm2": {"TiBr4(g)": -2.3, "TiBr3(g)": 0.064}, "left_on_each_nm2": {"TiBr4*": 2.2, "Br*": 0.064}, "one_of_its_routes": "TiBr4(g) → TiBr4*", "steps": [{"step": "TiBr4(g) → TiBr4*", "values": "as above"}]}, "by_thermodynamics": {"about": "Each reactant's most favourable overall reaction by itself or with the film, whatever its rate, among the calculated solids and this network's gases, by rev-vdW-DF2's free energy at 300 °C.", "TiBr4": "none", "(CH3)3CNH2": {"reaction": "(CH3)3CNH2(g) → 5/4 C(s) + 1/2 N2(g) + 11/4 CH4(g)", "electronic energy, and free energy at 200, 300 and 400 °C with each gas at 1 bar, in eV": {"rev-vdW-DF2": [-0.53, -2.19, -2.48, -2.77], "r²SCAN+rVV10": [-0.49, -2.15, -2.44, -2.73], "optB88-vdW": [-0.62, -2.29, -2.58, -2.87], "RPBE": [-0.92, -2.58, -2.88, -3.17]}, "agreement": "The functionals agree on the sign at 300 °C, where they differ by up to 0.44 eV, or 17% of its mean size."}}, "decomposition_in_the_gas": {"method": "Single points in Gaussian bases in our DFT code, on PBE0-D3(BJ) structures, for the single steps that a search with the learned potential OrbMol-v2 found likeliest. Saddles have transition-state theory's rates, and bonds that break without one a ceiling, from rejoining at every collision. The rates are for 10 Pa of the vapour in 100 Pa of N2, and are forward ones alone, so less is lost where the products rejoin. Surfaces, chains and routes of several steps aren't counted, and can be far faster. Against 5 measured rates of silanes' and aluminium alkyls' eliminations at high pressure, the rates were off by a mean factor of 18.1 in ωB97M-V, 19.8 in PBE0-D3(BJ) and 86.0 in r²SCAN-D4. As free-energy barriers, in ωB97M-V, 8 differences between them of over 0.2 eV (0.68 on average) were 29% off, and 100% had the right sign. So ωB97M-V missed our pass mark (tenfold, with differences under 50% off and 85% right in sign). No transition metal's rate was checked, nor the slowing at low pressure. These rates aren't in the simulation.", "TiBr4": {"fastest_at_400_°C": "TiBr4 → TiBr3 + Br", "doubts": ["Some of these results are doubtful; see the notes after them."], "log10 of a ceiling on the calculated channels' forward rate per second at 200, 300 and 400 °C": {"ωB97M-V": [-13.8, -9.1, -5.9], "PBE0-D3(BJ)": [-16.9, -11.6, -7.9], "r²SCAN-D4": [-20.5, -14.4, -10.3], "ωB97M(2)": [-18.9, -13.2, -9.3], "CCSD(T)": [-18.2, -12.6, -8.8]}, "notes_on_the_results": {"doubts": ["ωB97M-V's energy of TiBr4 → TiBr3 + Br is 44 kJ/mol below CCSD(T)'s 334 (both electronic), so the main value is unsure."]}}, "(CH3)3CNH2": {"fastest_at_400_°C": "(CH3)3CNH2 → CH3C(CH3)NH2 + CH3", "log10 of a ceiling on the calculated channels' forward rate per second at 200, 300 and 400 °C": {"ωB97M-V": [-17.9, -11.6, -7.0], "PBE0-D3(BJ)": [-16.1, -9.9, -5.6], "r²SCAN-D4": [-13.8, -7.9, -3.9], "ωB97M(2)": [-18.6, -12.3, -7.6], "CCSD(T)": [-18.3, -11.8, -7.1]}}}}, "simulated_growth": {"about": "Simulated every 25 °C. Growth is the metal's atoms a nm² in the last cycle, and counts from 0.15. It's unlimited, as in chemical vapour deposition, if it's over 30 or if a dose of the precursor by itself still deposits over a quarter as much after 200 to 1,900 s of it, on the shared steps, which lack any traps or routes that this cycle's add. That deposit may then still be changing, by tenfold or more. What one reactant deposits otherwise is named at about that share, and etching is a net loss of the metal. Such rates assume an endless supply of gas. Self-limited growth needn't be saturated, since the cycle may clear the residues that stop a reactant by itself. A window is where growth is self-limited, the metal's share of the deposit is within 9 at.% of the film's, the precursor doesn't go on depositing with its residues, and no foreign solid is named. One is named only if it's favoured at the end of every dose (in unlimited growth, of the precursor's), among the elements and the incomplete set of compounds, nearly all binary, that were calculated. The face also has to hold over one atom a nm² of each of its foreign elements, even if only in whole ligands, so a solid may be favoured within a window too. Of several, the one that gains most for each of its atoms is named, though another may be more stable. All four functionals put every checked deposition from a halide, a carbonyl or RuO4 too far uphill, by about half of its enthalpy's mean size, so a lack of growth, or etching, may be false even where they agree.", "doubt": "On a nitride the model has only some of the states through which a real cycle may run, and the metal has to lose its halogens and organic ligands before it joins the film. That can decide the outcome, so a lack of growth may be false.", "rev-vdW-DF2": {"outcomes": {"50 to 475 °C": "no growth of TiN", "500 to 575 °C": "self-limited growth", "600 to 650 °C": "no growth of TiN"}, "°C": [100, 150, 200, 250, 300, 350, 400], "Ti in a cycle": [0, 0, 0, 0, 0, 0, 0], "N in a cycle": [0, 0, 0, 0, 0, 0, 0], "Ti from the precursor alone": [0, 0, 0, 0, 0, 0, 0], "at_400_°C_where_the_cycles_give_no_growth": {"left_on_each_nm2": {"TiBr4*": 1.7, "TiNBr3*": 0.23, "Ti(NH)Br3*": 0.23, "TiNBr2*": 0.14}, "most_limiting_step": "Br* + H* → HBr(g), in the dose and purge of TiBr4. Its barrier on the bare face is 1.55 eV. Made ten times faster both ways, it raises the growth a few cycles later from 0.0015 to 0.026, the most of 25 tried that pile up no residue. Over the last 20 of 200 more cycles the mean growth is 0.024 with that haste, and 0.00089 without."}}, "r²SCAN+rVV10": {"outcomes": {"50 to 500 °C": "no growth of TiN", "525 to 550 °C": "self-limited growth", "575 to 650 °C": "no growth of TiN"}, "°C": [100, 150, 200, 250, 300, 350, 400], "Ti in a cycle": [0, 0, 0, 0, 0, 0, 0], "N in a cycle": [0, 0, 0, 0, 0, 0, 0], "Ti from the precursor alone": [0, 0, 0, 0, 0, 0, 0], "at_400_°C_where_the_cycles_give_no_growth": {"left_on_each_nm2": {"TiBr4*": 1.7, "Br*": 1.4}}}, "optB88-vdW": {"outcomes": {"50 to 425 °C": "no growth of TiN", "450 to 575 °C": "self-limited growth", "600 to 650 °C": "no growth of TiN"}, "°C": [100, 150, 200, 250, 300, 350, 400], "Ti in a cycle": [0, 0, 0, 0, 0, 0, 0], "N in a cycle": [0, 0, 0, 0, 0, 0, 0], "Ti from the precursor alone": [0, 0, 0, 0, 0, 0, 0], "at_400_°C_where_the_cycles_give_no_growth": {"left_on_each_nm2": {"TiBr4*": 0.81, "TiNBr3*": 0.79, "Ti(NH)Br3*": 0.55, "TiNBr2*": 0.16}, "most_limiting_step": "Br* + H* → HBr(g), in the dose and purge of TiBr4. Its barrier on the bare face is 1.74 eV. Made ten times faster both ways, it raises the growth a few cycles later from 0.00091 to 0.021, the most of 27 tried that pile up no residue. Over the last 20 of 200 more cycles the mean growth is 0.021 with that haste, and 0.00055 without."}}, "RPBE": {"outcomes": {"50 to 650 °C": "no growth of TiN"}, "°C": [100, 150, 200, 250, 300, 350, 400], "Ti in a cycle": [0, 0, 0, 0, 0, 0, 0], "N in a cycle": [0, 0, 0, 0, 0, 0, 0], "Ti from the precursor alone": [0, 0, 0, 0, 0, 0, 0], "at_400_°C_where_the_cycles_give_no_growth": {"left_on_each_nm2": {"Br*": 4.2}}}, "rev-vdW-DF2, if every adsorbate crowds every other": {"50 to 500 °C": "no growth of TiN", "525 to 575 °C": "self-limited growth", "600 to 650 °C": "no growth of TiN"}, "rev-vdW-DF2, if a metal atom can join or leave the film with one halogen, as at a kink": {"50 to 475 °C": "no growth of TiN", "500 to 575 °C": "self-limited growth", "600 to 650 °C": "no growth of TiN"}}, "one_simulated_cycle": {"about": "Cycle 100 of rev-vdW-DF2's simulation at 500 °C, on each nm². Only the largest amounts are given.", "doses": [{"dose": "TiBr4", "gases_given_off_less_taken_up": {"TiBr4(g)": -0.79, "TiBr3(g)": 0.61}, "left_after_its_purge": {"TiBr4*": 1.9, "Br*": 0.63}, "change_in_solids": {}}, {"dose": "(CH3)3CNH2", "gases_given_off_less_taken_up": {"(CH3)3CNH2(g)": -11, "CH3C(CH3)NH(g)": 11, "CH3(g)": 10, "H2(g)": 4.7, "HBr(g)": 1.3, "CH4(g)": 0.36, "CH3C(CH2)CH3(g)": 0.17}, "left_after_its_purge": {"TiBr4*": 1.7}, "change_in_solids": {"TiN(s)": 0.17}}]}, "simulated_window_up_to_400_°C": {"rev-vdW-DF2": "none", "r²SCAN+rVV10": "none", "optB88-vdW": "none", "RPBE": "none", "agreement": "No functional has one.", "rev-vdW-DF2, if every adsorbate crowds every other": "none", "rev-vdW-DF2, if the steps whose tops weren't found have no barrier": "none", "rev-vdW-DF2, if a metal atom can join or leave the film with one halogen, as at a kink": "none"}}